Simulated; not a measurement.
{"formula": "MgNi2IrB", "space_group": "P4/mmm", "property": "optical response and colour of a metal", "method": {"name": "r²SCAN", "program": "dft", "known_error": "In our tests on 21 metals, its reflectance near 633 nm missed the measured one by 4 percentage points in the median, but by 19 to 28 in copper, TiN and AuAl₂, and in an earlier test by 38 in VN."}, "notes": ["The spectrum is that of independent particles, without local fields or spin–orbit coupling. The free electrons' damping isn't calculated, but taken as 0.1 eV. The transitions between bands are smeared by 0.1 eV, and their lifetimes, which would smooth peaks and dips, are left out.", "A reflectance is a flat surface's at normal incidence, and the colour is that of its mirror reflection in daylight. They and ε are means over polarisations. The film is free-standing and has that mean ε, and the sunlight is AM1.5G. The sphere is far smaller than the wavelength, and a value for a range is a mean over photon energy.", "The lowest plasmon is taken as the first energy at which ε₁ rises through zero with an ε₂ under 2, or under 5 if that zero is sharp. The strongest peak of energy loss can lie far higher. Over 8 eV ε₁ often grazes zero, so the plasmon can be many eV wide, and another zero could have counted. Its energy hasn't been tested against measurement."], "structure": {"cell": {"a": 3.866, "c": 4.025}, "sites": [["Mg", "1a", 0, 0, 0], ["Ni", "2e", 0, 0.5, 0.5], ["Ir", "1c", 0.5, 0.5, 0], ["B", "1d", 0.5, 0.5, 0.5]], "relaxed_in": "r²SCAN", "starting_structure": "a calculated one from the Alexandria database"}, "values": {"unscreened_plasma_energy_of_free_electrons_eV": 1.56, "polarisation_of_plasmon_and_onset": "none, as they are those of the mean ε", "lowest_plasmon_eV": 16.48, "interband_onset_eV": null, "reflectance_percent": {"450 nm": 52, "550 nm": 57, "633 nm": 59, "650 nm": 61}, "permittivity_at_633_nm": {"ε1": -4.1, "ε2": 21}, "interband_ε2": {"0.5 eV": 35, "0.75 eV": 53, "1 eV": 54, "1.25 eV": 40, "1.5 eV": 32, "2 eV": 20, "3 eV": 9.4, "5 eV": 6.1}, "plasmonic_quality_−ε1/ε2_at_633_nm": 0.2, "colour_CIELAB": {"L*": 80, "a*": -1, "b*": 5, "C*": 5}, "sunlight_absorbed_by_an_opaque_piece_percent": 41, "daylight_through_a_10_nm_film_percent": 24, "width_of_hyperbolic_range_eV": 0.0, "absorption_of_a_small_sphere_in_water_um2_per_um3": {"400 to 700 nm": 19, "700 to 1350 nm": 3.8}, "mean_interband_ε2_from_800_to_2500_nm": 44}, "ground_state": {"method": "r²SCAN", "program": "dft", "energy_above_hull_meV_per_atom": 56, "magnetic_order": "none"}, "notes_on_the_results": {"notes": ["The free electrons' plasma energy is 1.56 eV (1.5 across c and 1.6 along c). The mean ε₁ first rises through zero at 0.14 eV, but with an ε₂ of 109 that is too damped to count as a plasmon. The lowest zero that is sharp, or has little loss, is the plasmon at 16.48 eV.", "Up to 8 eV, the mean ε₂ of the transitions between bands has a local peak of 59 at 0.9 eV. It is already over 1 at 0.3 eV, the lowest energy that is looked at, so no onset is given. A clear window, in which it stays under 1 just above the plasmon, is looked for only where the plasmon lies under 5 eV.", "At 633 nm, by axis, ε is −6.5 + 18i across c and 0.63 + 27i along c.", "The absorption of a small sphere of it in water has no strong, clear peak between 0.5 and 5 eV, but rises to 78 μm² per μm³ by 5 eV. The sphere's plasmon needs ε₁ near −3.5 and a small ε₂.", "From 1.16 eV to 2.04 eV, ε₁ is negative for one polarisation and positive for another, and that is the widest of several such stretches. But to count as hyperbolic it has to be larger in size than ε₂ in both, and no such range is 0.05 eV wide. Within that stretch it comes nearest at 1.63 eV, where ε is −5.9 + 31i across c and 6.9 + 35i along c."]}, "run_times": {"this_property": ["r²SCAN single point with independent-particle optics (5 atoms, 972 k-points, 486-point k-mesh for the optics, 71 bands, k·p interpolation between the k-points): 32 s on 4 vCPUs (AMD EPYC)."]}}